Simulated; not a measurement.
{"material": "Pd(111) on ZnTiO₃(10−14) (ilmenite structure)", "family": "metal films on oxides and halides", "design": {"metal": "Pd(111)", "substrate": "ZnTiO3(10-14)"}, "interface": "Pd(111) on ZnTiO₃(10−14) (ilmenite structure)", "metal_structure": "fcc", "model": "A clean film on a clean face, at 0 K. It is strained to a common cell with at least six of its atoms to a layer, and never to a smaller one or a multiple of that, even where the two lattices match, so it usually meets the face at many different sites. The work of adhesion is the work to part them, or twice the metal's surface energy if that is less. The contact angle follows from it by the Young–Dupré equation.", "method": "r²SCAN+rVV10 with PAW at 450 eV, in the DFT code. The learned potential PET-MAD searched for the face's reconstruction and the film's placing, and DFT relaxed the lowest that it found, with the ceramic's lower half held and the film's outer layers rigid. There is no dipole correction. Each material's crystal and surface energy, and an insulator's band edges, were calculated once beforehand, and aren't among this design's timed runs.", "check_against_measurements": {"summary": "The work of adhesion was compared with published wetting, mostly read at second hand (Harding 1970, Ogino 1973, Li 1992, Gladkikh 2015, and others). Nearly all is of liquid drops, whose works were divided by 0.78, the median ratio of the liquids' measured tensions to the calculated surface energies. On 46 pairs, changes were 0.73 J/m² off, against 0.84 for predicting none, but changes of substrate alone were no better than predicting none, and Fe, Co and Ni on silica came out about 1 J/m² too low. So the least change is supported only for a change of metal. A single contact angle, fitted to all pairs, does better, at 0.60. Pairs that reacted in the laboratory were left out, though some are allowed here, such as Ti on MgO. The angle was not scored, and the height and the barrier are unchecked. Three pairs that were found later, on Y₂O₃ and BaTiO₃, were missed by 0.4 to 0.6 J/m², and leave those figures nearly as they are. Only 16 of the listed crystals were compared, so the rest are unchecked, as are films of Sb, Bi and compounds.", "properties": {"work of adhesion": {"bar": "missed, with an error in a change of 0.73 J/m² where at most 0.45 was allowed, and 73% of signs right where 80% were needed", "least_change_taken_as_resolved": "0.8 J/m²"}}, "failed": {"a work of adhesion's change between two substrates": "an error in a change of 0.68 J/m², against a bar of 0.45 and 0.60 for predicting no change"}}, "warnings": ["There is no Hubbard U, and no spin unless the metal is a magnet, so electrons that pass to the oxide's cations are poorly described."], "work_of_adhesion_J_per_m2": 1.3, "work_to_part_J_per_m2": 1.3, "work_to_part_before_sides_relax_J_per_m2": 1.91, "work_to_part_by_PET_MAD_J_per_m2": 0.87, "given_back_as_sides_relax_J_per_m2": {"film": 0.09, "ceramic": 0.52}, "contact_angle_degrees": 108, "metal_surface_energy_J_per_m2": 1.89, "ceramic_surface_energy_mean_of_both_faces_J_per_m2": 1.14, "first_layer_above_highest_ceramic_atom_angstrom": 1.47, "first_layer_to_nearest_ceramic_atom": {"Pd–O": {"least_angstrom": 2.01, "mean_angstrom": 2.49, "film_atoms": 11, "film_atoms_near_the_least": 6, "near_means_within_angstrom": 0.35}, "Pd–Ti": {"least_angstrom": 2.67, "mean_angstrom": 3.38, "film_atoms": 11, "film_atoms_near_the_least": 2, "near_means_within_angstrom": 0.35}, "Pd–Zn": {"least_angstrom": 2.66, "mean_angstrom": 3.19, "film_atoms": 11, "film_atoms_near_the_least": 6, "near_means_within_angstrom": 0.35}}, "in_the_top_angstrom_of_a_cell_of_the_bare_face": "3 O and 1 Ti", "area_angstrom2": 75.3, "film_principal_strains": [0.0488, -0.0049], "angle_as_laid_between_film_shortest_in_plane_bond_and_face_shortest_repeat_degrees": 13.8, "k_mesh": [4, 3, 1], "electron_barrier_with_HSE06_edges_eV": 1.9, "ceramic_HSE06_gap_on_its_mesh_eV": 4.86, "barrier_range_over_the_middle_atoms_eV": 0.25, "barrier_definition": "The bulk's HSE06 conduction edge, lined up on the electrostatic potential at the slab's middle atoms, less the slab's r²SCAN+rVV10 Fermi level. The range is the span of those atoms' line-ups. That span is between single sites of a thin, relaxed slab, and isn't the mean's error. In 173 test designs the innermost atoms alone moved the mean by at most about 0.25 eV.", "bulk_HSE06_and_r2SCAN_edges_seconds_on_16_CPUs": 42, "crystals": ["ZnTiO₃ is indexed in R-3, with a = 5.060 Å, c = 13.821 Å, as DFT relaxed it. It started from the Materials Project's entry mp-14142, which PET-MAD relaxed first."], "structure_relaxed_by_PET_MAD": {"cell_angstrom": [[-6.152, -4.184, 0.0], [5.69, -8.368, 0.0], [0.0, 0.0, 29.773]], "elements": ["O", "O", "O", "O", "O", "O", "Ti", "Ti", "Zn", "Zn", "Zn", "Zn", "Ti", "Ti", "O", "O", "O", "O", "O", "O", "O", "O", "O", "O", "O", "O", "Ti", "Ti", "Zn", "Zn", "Zn", "Zn", "Ti", "Ti", "O", "O", "O", "O", "O", "O", "O", "O", "O", "O", "O", "O", "Ti", "Ti", "Zn", "Zn", "Zn", "Zn", "Ti", "Ti", "O", "O", "O", "O", "O", "O", "O", "O", "O", "O", "O", "O", "Ti", "Ti", "Zn", "Zn", "Zn", "Zn", "Ti", "Ti", "O", "O", "O", "O", "O", "O", "Pd", "Pd", "Pd", "Pd", "Pd", "Pd", "Pd", "Pd", "Pd", "Pd", "Pd", "Pd", "Pd", "Pd", "Pd", "Pd", "Pd", "Pd", "Pd", "Pd", "Pd", "Pd", "Pd", "Pd", "Pd", "Pd", "Pd", "Pd", "Pd", "Pd", "Pd", "Pd", "Pd", "Pd", "Pd", "Pd", "Pd", "Pd", "Pd", "Pd", "Pd", "Pd", "Pd", "Pd"], "positions_angstrom": [[-3.957, -4.591, 5.5], [-1.112, -8.775, 5.5], [-0.514, -1.215, 6.198], [2.331, -5.399, 6.198], [-1.511, -6.246, 6.19], [1.334, -10.43, 6.19], [-2.61, -8.197, 6.454], [-5.455, -4.013, 6.454], [0.375, -6.016, 6.655], [-2.47, -1.832, 6.655], [0.262, -2.823, 7.048], [3.107, -7.007, 7.048], [-2.854, -5.19, 6.8], [-0.009, -9.374, 6.8], [-3.925, -6.884, 7.012], [-1.08, -11.068, 7.012], [-1.778, -3.585, 7.207], [1.068, -7.768, 7.207], [-4.551, -4.4, 7.992], [-1.706, -8.584, 7.992], [0.366, -4.707, 8.17], [3.211, -8.891, 8.17], [-2.322, -5.554, 8.869], [0.523, -9.738, 8.869], [-0.21, -2.211, 8.982], [2.635, -6.394, 8.982], [-1.335, -4.007, 9.166], [1.51, -8.191, 9.166], [-4.381, -6.072, 9.307], [-1.536, -10.256, 9.307], [-1.666, -7.312, 9.562], [-4.511, -3.128, 9.562], [1.358, -5.218, 9.673], [-1.487, -1.034, 9.673], [-2.563, -2.799, 9.889], [0.282, -6.983, 9.889], [2.386, -3.672, 9.955], [5.231, -7.856, 9.955], [-0.287, -4.438, 10.688], [2.558, -8.621, 10.688], [-4.402, -4.857, 10.951], [-1.562, -9.042, 10.921], [-0.908, -1.456, 11.621], [1.922, -5.642, 11.626], [-2.139, -6.515, 11.708], [0.697, -10.711, 11.681], [-3.207, -8.268, 11.936], [-0.345, -12.474, 11.956], [-0.184, -6.2, 11.976], [2.664, -10.436, 11.939], [-0.241, -3.214, 12.308], [2.587, -7.409, 12.254], [-3.414, -5.369, 12.459], [-0.571, -9.557, 12.404], [1.699, -2.922, 12.632], [4.527, -7.109, 12.661], [-2.371, -3.804, 12.725], [0.435, -7.982, 12.693], [-5.054, -4.56, 13.495], [-2.209, -8.77, 13.46], [-0.14, -4.982, 13.605], [2.669, -9.154, 13.494], [-2.862, -5.736, 14.425], [-0.055, -9.971, 14.406], [-0.711, -2.437, 14.405], [2.103, -6.621, 14.452], [-1.78, -4.192, 14.638], [0.954, -8.349, 14.598], [1.141, -2.015, 15.052], [4.061, -6.363, 14.764], [-2.239, -7.516, 15.053], [0.635, -11.71, 15.168], [0.888, -5.366, 15.093], [3.614, -9.618, 14.974], [-3.033, -3.015, 15.373], [-0.279, -7.219, 15.374], [1.948, -3.862, 15.367], [4.699, -8.157, 15.413], [-0.668, -4.611, 16.098], [2.062, -8.931, 15.929], [-0.923, -7.889, 17.531], [-5.332, -9.822, 17.771], [-3.694, -7.557, 17.499], [0.087, -10.524, 17.612], [1.86, -8.196, 17.785], [-2.613, -10.124, 17.486], [1.038, -13.245, 17.369], [2.773, -11.011, 17.639], [-1.572, -12.735, 17.547], [3.701, -13.671, 17.659], [-0.682, -15.417, 17.592], [-2.397, -8.573, 19.762], [-0.705, -6.333, 19.879], [-5.114, -8.177, 19.868], [-1.417, -11.236, 19.821], [0.307, -8.974, 19.854], [-4.099, -10.861, 19.866], [-0.412, -13.898, 19.767], [1.289, -11.67, 19.818], [-3.093, -13.584, 19.84], [2.269, -14.316, 19.746], [4.02, -12.033, 19.845], [-3.884, -9.278, 22.026], [-2.164, -6.996, 22.026], [-0.444, -4.714, 22.026], [-2.891, -11.94, 22.026], [-1.171, -9.658, 22.026], [0.549, -7.376, 22.026], [-1.898, -14.603, 22.026], [-0.178, -12.321, 22.026], [1.542, -10.039, 22.026], [0.814, -14.983, 22.026], [2.534, -12.701, 22.026], [-0.929, -8.01, 24.273], [-5.361, -9.912, 24.273], [-3.641, -7.63, 24.273], [0.064, -10.672, 24.273], [1.784, -8.39, 24.273], [-2.648, -10.292, 24.273], [1.057, -13.335, 24.273], [2.777, -11.053, 24.273], [-1.656, -12.955, 24.273], [3.769, -13.715, 24.273], [-0.663, -15.617, 24.273]]}, "structure_relaxed_by_DFT": {"cell_angstrom": [[-6.152, -4.184, 0.0], [5.69, -8.368, 0.0], [0.0, 0.0, 29.773]], "elements": ["O", "O", "O", "O", "O", "O", "Ti", "Ti", "Zn", "Zn", "Zn", "Zn", "Ti", "Ti", "O", "O", "O", "O", "O", "O", "O", "O", "O", "O", "O", "O", "Ti", "Ti", "Zn", "Zn", "Zn", "Zn", "Ti", "Ti", "O", "O", "O", "O", "O", "O", "O", "O", "O", "O", "O", "O", "Ti", "Ti", "Zn", "Zn", "Zn", "Zn", "Ti", "Ti", "O", "O", "O", "O", "O", "O", "O", "O", "O", "O", "O", "O", "Ti", "Ti", "Zn", "Zn", "Zn", "Zn", "Ti", "Ti", "O", "O", "O", "O", "O", "O", "Pd", "Pd", "Pd", "Pd", "Pd", "Pd", "Pd", "Pd", "Pd", "Pd", "Pd", "Pd", "Pd", "Pd", "Pd", "Pd", "Pd", "Pd", "Pd", "Pd", "Pd", "Pd", "Pd", "Pd", "Pd", "Pd", "Pd", "Pd", "Pd", "Pd", "Pd", "Pd", "Pd", "Pd", "Pd", "Pd", "Pd", "Pd", "Pd", "Pd", "Pd", "Pd", "Pd", "Pd"], "positions_angstrom": [[-3.957, -4.591, 5.5], [-1.112, -8.775, 5.5], [-0.514, -1.215, 6.198], [2.331, -5.399, 6.198], [-1.511, -6.246, 6.19], [1.334, -10.43, 6.19], [-2.61, -8.197, 6.454], [-5.455, -4.013, 6.454], [0.375, -6.016, 6.655], [-2.47, -1.832, 6.655], [0.262, -2.823, 7.048], [3.107, -7.007, 7.048], [-2.854, -5.19, 6.8], [-0.009, -9.374, 6.8], [-3.925, -6.884, 7.012], [-1.08, -11.068, 7.012], [-1.778, -3.585, 7.207], [1.068, -7.768, 7.207], [-4.551, -4.4, 7.992], [-1.706, -8.584, 7.992], [0.366, -4.707, 8.17], [3.211, -8.891, 8.17], [-2.322, -5.554, 8.869], [0.523, -9.738, 8.869], [-0.21, -2.211, 8.982], [2.635, -6.394, 8.982], [-1.335, -4.007, 9.166], [1.51, -8.191, 9.166], [-4.381, -6.072, 9.307], [-1.536, -10.256, 9.307], [-1.666, -7.312, 9.562], [-4.511, -3.128, 9.562], [1.358, -5.218, 9.673], [-1.487, -1.034, 9.673], [-2.563, -2.799, 9.889], [0.282, -6.983, 9.889], [2.386, -3.672, 9.955], [5.231, -7.856, 9.955], [-0.287, -4.438, 10.688], [2.558, -8.621, 10.688], [-4.4, -4.849, 10.933], [-1.565, -9.036, 10.912], [-0.908, -1.458, 11.607], [1.92, -5.642, 11.614], [-2.142, -6.52, 11.686], [0.693, -10.71, 11.657], [-3.209, -8.27, 11.93], [-0.347, -12.473, 11.946], [-0.192, -6.206, 11.963], [2.655, -10.44, 11.922], [-0.239, -3.206, 12.311], [2.588, -7.402, 12.263], [-3.415, -5.372, 12.444], [-0.576, -9.569, 12.396], [1.703, -2.914, 12.613], [4.532, -7.104, 12.634], [-2.37, -3.801, 12.706], [0.424, -7.984, 12.682], [-5.045, -4.557, 13.468], [-2.216, -8.779, 13.452], [-0.149, -4.975, 13.565], [2.661, -9.155, 13.452], [-2.85, -5.738, 14.394], [-0.05, -9.968, 14.387], [-0.691, -2.442, 14.377], [2.1, -6.634, 14.396], [-1.789, -4.192, 14.614], [0.952, -8.354, 14.577], [1.15, -2.005, 15.077], [4.049, -6.322, 14.805], [-2.25, -7.519, 15.038], [0.607, -11.731, 15.164], [0.879, -5.379, 15.042], [3.623, -9.623, 14.919], [-3.034, -3.008, 15.319], [-0.285, -7.205, 15.334], [1.93, -3.866, 15.332], [4.674, -8.143, 15.332], [-0.663, -4.621, 16.062], [2.072, -8.954, 15.887], [-0.896, -7.861, 17.465], [-5.293, -9.792, 17.699], [-3.682, -7.515, 17.434], [0.109, -10.505, 17.562], [1.884, -8.13, 17.707], [-2.576, -10.083, 17.434], [1.031, -13.208, 17.343], [2.79, -11.001, 17.554], [-1.571, -12.696, 17.467], [3.692, -13.661, 17.592], [-0.665, -15.379, 17.554], [-2.379, -8.548, 19.698], [-0.682, -6.329, 19.792], [-5.093, -8.158, 19.789], [-1.407, -11.239, 19.749], [0.324, -8.964, 19.777], [-4.079, -10.851, 19.792], [-0.406, -13.877, 19.702], [1.31, -11.664, 19.739], [-3.084, -13.581, 19.748], [2.288, -14.302, 19.68], [4.045, -12.03, 19.768], [-3.865, -9.295, 21.936], [-2.145, -7.013, 21.936], [-0.425, -4.731, 21.936], [-2.872, -11.957, 21.936], [-1.152, -9.675, 21.936], [0.568, -7.393, 21.936], [-1.879, -14.62, 21.936], [-0.16, -12.338, 21.936], [1.56, -10.056, 21.936], [0.833, -15.0, 21.936], [2.553, -12.718, 21.936], [-0.91, -8.027, 24.182], [-5.342, -9.929, 24.182], [-3.622, -7.647, 24.182], [0.083, -10.69, 24.182], [1.803, -8.407, 24.182], [-2.63, -10.309, 24.182], [1.076, -13.352, 24.182], [2.796, -11.07, 24.182], [-1.637, -12.972, 24.182], [3.788, -13.732, 24.182], [-0.644, -15.634, 24.182]]}, "run_times": ["search of a film's placings with PET-MAD (124 atoms): 87 s on 16 vCPUs (AMD EPYC).", "r²SCAN+rVV10 relaxation of a slab, 5 runs (44 to 124 atoms): 35 to 565 s each on 16 vCPUs (AMD EPYC).", "r²SCAN+rVV10 levels of a slab (124 atoms): 182 s on 16 vCPUs (Intel Xeon)."]}